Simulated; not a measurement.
{"formula": "NdGeSi", "space_group": "Imma", "property": "surface energy and work function", "of": {"face": "(0 0 1)", "termination": "Ge, with Nd at 1.21 Å beneath it as cut"}, "method": {"name": "r²SCAN on a slab", "program": "our DFT code", "known_error": "In our r²SCAN tests, work functions were 0.2 eV too low on average and up to 0.7 (37 faces of 16 crystals), and five elements' mean surface energies within 21% of measurement; compounds' are untested."}, "notes": ["The surface stress is rough: in our test on one face of a metal, it went from 0.8 to 1.9 N/m with the mesh and the thickness.", "The cut breaks 23.3 Nd–Ge (3.43 Å) and 11.7 Ge–Ge (2.56 Å) bonds per nm², for the two new faces together.", "The slab is bare and stoichiometric. A learned potential (PET-OMat) chose its cut and starting positions, from which r²SCAN relaxed it. A reconstruction may have been missed, and no other thickness was tried.", "The remaining notes are on the crystal's structure and ground state.", "Nd is calculated as trivalent, with its 4f electrons held in the core, so their moment and levels are left out. Its PAW file is pslibrary's, regenerated with an added f projector that was set by agreement with VASP."], "structure": {"cell": {"a": 4.13, "b": 4.154, "c": 15.282}, "sites": [["Nd", "4e", 0, 0.25, 0.1211], ["Ge", "4e", 0, 0.25, 0.7005], ["Si", "4e", 0, 0.25, 0.5372]], "relaxed_in": "r²SCAN", "starting_structure": "a calculated one from the Materials Project", "slab": {"atoms": 12, "thickness_A": 15.3, "surface_cell": {"a": 4.13, "b": 4.15, "gamma": 90.0}}}, "values": {"surface_energy_J_per_m2": 0.66, "work_function_eV": 4.46, "tensile_surface_stress_averaged_over_directions_N_per_m": -1.2, "outer_atoms_move_out_from_slab_middle_A": {"Ge": -0.27}}, "ground_state": {"method": "r²SCAN", "program": "our DFT code", "energy_above_hull_meV_per_atom": 56, "magnetic_order_without_4f_moments": "none"}, "run_times": {"this_property": ["The learned potential PET-OMat, first guess at the structure, which DFT may not use (6 atoms): 9 s on 4 vCPUs (Intel Xeon).", "The learned potential PET-OMat, screening and relaxations of candidate slabs, 3 runs (at most 112 atoms): from 43 s (1 face) to 2.5 min (12 faces) on 16 vCPUs, summing to 4.5 min.", "Our DFT code, r²SCAN relaxation in a fixed cell, 3 runs (cell with vacuum): from 20 s (12 atoms, 81 k-points, 7 steps) to 78 s (24 atoms, 45 k-points, 5 steps) on 16 vCPUs, summing to 2.6 min.", "Our DFT code, r²SCAN single point, 6 runs: from 17 s (6 atoms, 1,666 k-points) to 1.7 min (24 atoms, 98 k-points, cell with vacuum) on 16 vCPUs, summing to 4.1 min.", "Together these used 3.0 vCPU-hours.", "These runs were for 3 cuts of its faces together."]}}